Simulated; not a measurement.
{"formula": "V0.25Ta0.75B2", "space_group": "P6/mmm", "property": "random alloy", "of": {"alloy": "V1-xTaxB2", "x": 0.75}, "method": {"name": "r²SCAN on a special quasirandom cell of 60 atoms, at 0 K and without the entropy of mixing", "program": "The DFT code, and icet 4.0 for the arrangement", "known_error": "We have no test on such alloys, and in our tests on eight alloys of two metals, the mixing energy missed the measured or fitted one by 17 meV per atom on average, and by 48 in Cu–Au."}, "notes": ["Neither end member was found to have moments, and the cell was calculated without spin.", "The distances are means over each shared site's 12 nearest atoms.", "The formation energy is relative to bcc Ta, bcc V and α-rhombohedral B."], "values": {"mixing_energy_meV_per_atom": 7.0, "interaction_parameter_eV_per_shared_site": 0.111, "formation_energy_eV_per_atom": -0.697, "density_g_per_cm3": 10.66, "volume_Å3_per_atom": 8.83, "volume_above_vegards_law_percent": 0.8, "mean_nearest_neighbour_distances_Å": {"V–B": 2.38, "Ta–B": 2.41}}, "structure": {"cell": {"a": 3.067, "c": 3.252}, "sites": [[{"V": 0.25, "Ta": 0.75}, "1a", 0, 0, 0], ["B", "2d", "1/3", "2/3", 0.5]], "relaxed_in": "r²SCAN", "starting_structure": "one between the relaxed VB2 and TaB2, both begun in the structure of VB2, which is a measured one from the Crystallography Open Database"}, "ground_state": {"method": "r²SCAN", "program": "dft", "energy_above_hull_meV_per_atom": 59}, "notes_on_the_results": {"notes": ["Among measured and predicted phases the hull is of Ta5B12 (R-3m), V3B4 (P-4m2) and Ta3B4 (Immm), and lies 52 meV per atom below the end members in this structure, from which the mixing energy is taken.", "The mixing energy takes the end members on the cell's own k-points, and would be 6.7 meV per atom with them on their usual meshes. In our tests on small cells of metals, the k-points left errors of up to 4 meV per atom in the mixing energy.", "The structure is the supercell's average, in VB2's symmetry, and the atoms lie up to 0.10 Å from its sites. A learned potential took the relaxation's first steps, and DFT finished it."]}, "run_times": {"this_property": ["r²SCAN single point, 9 runs: from 3 s (3 atoms, 8×8×8 k-mesh, spin-polarised) to 17 s (3 atoms, 3,600 k-points) on 4 vCPUs, summing to 50 s.", "r²SCAN relaxation, 2 runs (3 atoms): 6 s (1,764 k-points, 6 steps) and 13 s (22×22×22 k-mesh, 5 steps) on 4 vCPUs (Intel Xeon).", "r²SCAN single point with band energies (3 atoms, 13×13×13 k-mesh, bands at 632 k-points): 5 s on 4 vCPUs (AMD EPYC).", "The learned potential PET-MAD, first guess at the structure, which DFT may not use (3 atoms): 15 s on 4 vCPUs (Intel Xeon).", "r²SCAN single point, 5 runs (3 atoms): from 4 s (448 k-points, spin-polarised) to 31 s (3,600 k-points) on 4 vCPUs (AMD EPYC), summing to 49 s.", "r²SCAN single point (60 atoms, 180 k-points): 97 s on 16 vCPUs (AMD EPYC).", "r²SCAN relaxation, 2 runs (3 atoms): 6 s (1,584 k-points, 5 steps) and 14 s (8,820 k-points, 6 steps) on 4 vCPUs (AMD EPYC).", "r²SCAN relaxation (60 atoms, 100 k-points, 6 steps): 2.1 min on 16 vCPUs (AMD EPYC).", "r²SCAN single point with band energies (3 atoms, 2,028 k-points, bands at 540 k-points): 6 s on 4 vCPUs (AMD EPYC).", "The learned potential PET-MAD, relaxations of the shaken end members, with the choice of their supercell (60 atoms): 27 s on 4 vCPUs (Intel Xeon).", "icet and the learned potential PET-MAD, search for a special quasirandom structure, and its relaxation to start DFT from (60 atoms): 32 s on 4 vCPUs (Intel Xeon).", "Together these used 75 vCPU-minutes.", "Its runs, timed or not, include those on its pure end members."]}}